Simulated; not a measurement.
{"material": "amorphous La₂Hf₂O₇", "defect": "Co in place of Hf", "method": "These results are calculated by density functional theory, in the hybrid HSE06 unless a key names another functional. The film is modelled by 6 periodic cells, with no surface, which were chosen from 8 for a low energy and a wide gap. First the learned potential PET-MAD-S 1.6 quenched them from the melt at about 80 K/ps, with springs to keep hot anions from pairing. r²SCAN then aged each by keeping whichever of over 100 local disturbances lowered it, and r²SCAN+rVV10 relaxed it to zero stress. Plain r²SCAN then relaxed its atoms once more. Each site is a random Hf atom of a cell. The film only relaxes about the defect, and isn't melted or annealed with it, so an impurity that was there during growth may be bonded otherwise. Our plane-wave PAW DFT code relaxed each charge at fixed volume and spin, first in r²SCAN (500 eV) from distorted starts and from the neighbouring charges' structures, and then in HSE06 (450 eV) from the best of those, and at some sites also from the bond that two holes make in the cell with nothing added, at Γ. Spin–orbit coupling and zero-point motion are left out. Charged cells have Kumagai and Oba's correction, and vertical levels that of Gake et al., both in our own code, with the film's dielectric constants from perturbation theory in r²SCAN, at Γ in one to three of its cells. A carrier that is trapped away from the defect gets a point charge of its own, even in a neutral cell. Where such a neutral has one pair and no spin, the defect's point charge is shifted by the dipole of the ions' moves. With a distant carrier the correction is rough, and can be off by more than the error stated below.", "known_error": "In our tests, mostly on vacancies, H and main-group guests in oxides and nitrides, a site's thermodynamic level in HSE06 moved by 0.05 eV in VASP at the same structures (root mean square), by 0.2 in a cell four times as large, and by 0.2 with 60% more starts, which moved a mean of six sites by 0.1. Most hardly moved, and a few by 1 eV or more. Those starts moved HSE06's vertical levels by 0.4 eV, and formation energies in both HSE06 and r²SCAN by 0.2, apart from two sites in Si₃N₄. Where we compared them, HSE06's gaps of such cells lay from about 1.5 eV under measured ones (SiO₂ and AlN) to about 1 over (Nb₂O₅), so whether a level near an edge is in a real film's gap isn't settled.", "check_against_measurements": "In HSE06, eleven vertical levels in amorphous oxides were 0.9 eV from measured absorption, photoemission and detrapping energies (root mean square), which misses our bar of 0.6, though an absorption also has the attraction that these leave out. The error in a change was 1.2 eV, against 2.1 for predicting none. HSE06's thermodynamic levels in two silicate glasses failed against redox potentials in melts: under 80% of pairs were in order, and changes were worse than predicting none. A melt compensates each charge and these cells don't, and the errors follow the defect's charge, by about 1 eV for each unit.", "definitions": "A level is the Fermi level at which two relaxed charges are equal in energy, whatever barrier lies between them. A vertical level keeps the atoms of its first charge, and has no attraction between electron and hole. Each method's edges are its own highest filled and lowest empty levels of the same cell with nothing added. They can be tail states, and they and the film's own traps can lie on the miscoordinated atoms that a fast quench leaves. U is the level at which a charge gains an electron less that at which it loses one. It is given only at sites where every carrier is on or beside the defect, and the spin on the Co changes in both steps with no bond between anions made or broken, so its mean needn't be the difference of the mean levels. A carrier counts as spread if under about half of it lies in a sphere of 15 atoms' volume. So small a cell can't hold a shallow, hydrogen-like state. A state with no unpaired electron is spin-restricted. Each method has its own state of each charge, which is the lowest that it found before any correction, except that one with a spread carrier has to be 0.7 eV lower to count, and one with a carrier trapped elsewhere 0.5 eV. Charges that weren't tried can be lower, as the film itself can trap further carriers. A bond is any contact within 0.45 Å of the covalent radii's sum that no third atom bridges at over 80°. But two cations, or two anions, that have two N or O neighbours in common count as bonded only if they share a filled orbital near the gap. Formation energies have the Fermi level at the method's own valence edge, and exchange atoms with fcc Co and hcp Hf. They leave out what the glass itself gained, where undoing the defect shows a gain. If the Co held all the change, its formal valence would be the charge plus 4. An atom's spin or share is that in its Voronoi cell. Where a state lists contacts between the film's cations, two that have an N or O neighbour in common appear only if they share a filled orbital near the gap. A real bond can be missing from that list.", "charges_tried": ["+1", "0", "−1", "−2", "−3"], "site": "4 of 6", "place_angstrom": [1.59, 2.28, 0.96], "bonds_of_the_Hf_that_was_there_in_r2scan": "O at 2.03, O at 2.04, O at 2.07, O at 2.08, O at 2.17, O at 2.19 Å", "the_host_cells_atoms_by_number_of_bonds_in_r2scan": {"Hf": {"5": 1, "6": 17, "7": 2}, "La": {"6": 4, "7": 8, "8": 8}, "O": {"3": 20, "4": 45, "5": 5}}, "structure_before_relaxing_made_from_the_r2scan_host": {"lattice_angstrom": [[12.115, -0.033, -0.214], [-0.045, 11.335, 0.431], [-0.214, 0.438, 11.78]], "positions_angstrom": {"Hf1": [11.78, 10.47, 8.44], "Hf2": [11.48, 3.93, 7.73], "Hf3": [9.58, 3.86, 5.01], "Hf4": [0.79, 9.04, 11.22], "Hf5": [2.85, 4.09, 6.02], "Hf6": [7.45, 6.61, 6.14], "Hf7": [3.9, 0.92, 6.34], "Hf8": [0.33, 4.53, 2.94], "Hf9": [9.49, 1.21, 7.01], "Hf10": [3.72, 2.42, 3.08], "Hf11": [0.78, 6.91, 5.06], "Hf12": [2.95, 10.09, 8.84], "Hf13": [5.0, 4.72, 8.55], "Hf14": [10.8, 7.06, 7.2], "Hf15": [3.25, 10.85, 0.73], "Hf16": [5.7, 8.06, 9.37], "Hf17": [6.61, 2.56, 7.28], "Hf18": [8.45, 10.87, 1.61], "Hf19": [7.06, 6.31, 0.39], "La20": [6.86, 10.0, 6.96], "La21": [9.32, 9.34, 10.6], "La22": [10.02, 10.01, 4.84], "La23": [6.19, 8.54, 3.3], "La24": [4.07, 7.78, 6.28], "La25": [6.25, 0.02, 9.93], "La26": [6.33, 4.81, 3.33], "La27": [10.46, 1.84, 10.33], "La28": [0.29, 1.5, 4.88], "La29": [9.88, 6.97, 2.95], "La30": [3.67, 7.39, 0.85], "La31": [7.24, 1.2, 3.9], "La32": [8.31, 4.99, 9.38], "La33": [9.49, 2.85, 1.51], "La34": [5.47, 3.1, 11.91], "La35": [1.91, 6.31, 9.0], "La36": [11.8, 10.57, 1.74], "La37": [2.81, 10.19, 4.06], "La38": [11.21, 5.88, 11.34], "La39": [2.29, 2.3, 9.07], "O40": [7.58, 1.0, 8.11], "O41": [5.24, 6.16, 1.79], "O42": [2.29, 2.12, 6.02], "O43": [8.21, 2.67, 5.99], "O44": [6.75, 4.71, 7.19], "O45": [4.05, 3.92, 4.35], "O46": [6.97, 4.8, 12.55], "O47": [9.63, 3.07, 8.34], "O48": [9.87, 9.27, 2.55], "O49": [8.52, 11.35, 6.06], "O50": [7.59, 1.73, 12.24], "O51": [6.16, 7.61, 7.41], "O52": [1.59, 9.38, 1.24], "O53": [10.88, 2.55, 6.19], "O54": [3.54, 2.99, 1.12], "O55": [4.48, 3.05, 7.15], "O56": [9.78, 11.3, 12.07], "O57": [3.11, 10.34, 6.75], "O58": [7.2, 10.55, 3.19], "O59": [10.81, 5.15, 6.13], "O60": [11.02, 7.76, 5.17], "O61": [11.36, 5.74, 8.77], "O62": [7.73, 6.93, 2.14], "O63": [3.67, 7.91, 8.76], "O64": [8.89, 6.51, 7.61], "O65": [11.16, 8.19, 11.64], "O66": [5.08, 9.94, 8.79], "O67": [8.05, 8.41, 5.41], "O68": [10.08, 0.16, 8.59], "O69": [0.92, 4.24, 1.02], "O70": [11.79, 10.57, 10.49], "O71": [5.17, 9.45, 5.15], "O72": [1.14, 8.99, 9.14], "O73": [6.03, 5.98, 9.76], "O74": [3.68, 5.57, 7.15], "O75": [4.15, 9.44, 2.09], "O76": [1.37, 4.11, 7.54], "O77": [9.55, 0.65, 2.72], "O78": [3.93, 0.82, 4.26], "O79": [6.22, 3.16, 9.29], "O80": [11.11, 11.31, 6.64], "O81": [1.38, 11.53, 8.6], "O82": [5.44, 8.06, 11.37], "O83": [8.5, 6.93, 11.04], "O84": [0.31, 10.76, 4.24], "O85": [9.7, 4.05, 11.02], "O86": [10.61, 5.0, 1.75], "O87": [2.54, 0.59, 1.94], "O88": [2.93, 9.93, 10.95], "O89": [0.16, 6.55, 3.17], "O90": [1.44, 4.99, 4.81], "O91": [0.82, 7.02, 7.06], "O92": [1.57, 7.12, 11.24], "O93": [8.52, 5.58, 4.7], "O94": [7.6, 9.7, 0.21], "O95": [7.38, 9.25, 9.27], "O96": [3.92, 0.7, 8.39], "O97": [11.09, 3.34, 3.69], "O98": [11.78, 1.6, 0.8], "O99": [5.69, 2.5, 2.6], "O100": [1.88, 1.43, 11.23], "O101": [4.89, 11.77, 0.14], "O102": [10.6, 8.78, 8.16], "O103": [5.83, 6.6, 4.84], "O104": [2.37, 7.94, 4.63], "O105": [1.59, 2.78, 3.08], "O106": [3.48, 4.38, 9.75], "O107": [12.21, 2.99, 9.39], "O108": [5.9, 1.05, 6.05], "O109": [8.31, 3.3, 3.45], "Co110": [1.59, 2.28, 0.96]}}, "gap_in_hse06_ev": 5.4, "gap_in_r2scan_ev": 4.3, "levels": [{"charges": "+1/0", "above_valence_edge_in_hse06_ev": 1.08, "below_conduction_edge_in_hse06_ev": 4.32, "above_valence_edge_in_r2scan_ev": 0.45, "notes_on_hse06": ["Here a carrier lies mainly on the film's atoms beyond the defect's first neighbours at charge +1, in a trap that the film has anyway or that the defect made."]}, {"charges": "0/−1", "above_valence_edge_in_hse06_ev": 1.03, "below_conduction_edge_in_hse06_ev": 4.38, "above_valence_edge_in_r2scan_ev": 0.88}, {"charges": "−1/−2", "above_valence_edge_in_hse06_ev": 2.5, "below_conduction_edge_in_hse06_ev": 2.9, "above_valence_edge_in_r2scan_ev": 2.04}, {"charges": "−2/−3", "above_valence_edge_in_hse06_ev": 4.26, "below_conduction_edge_in_hse06_ev": 1.14, "above_valence_edge_in_r2scan_ev": 3.17}, {"charges": "+1/−1", "above_valence_edge_in_hse06_ev": 1.05, "below_conduction_edge_in_hse06_ev": 4.35, "above_valence_edge_in_r2scan_ev": 0.67, "notes_on_hse06": ["Here a carrier lies mainly on the film's atoms beyond the defect's first neighbours at charge +1, in a trap that the film has anyway or that the defect made."]}], "vertical_levels": [{"from_charge": "0", "to_charge": "−1", "above_valence_edge_in_hse06_ev": 2.24, "below_conduction_edge_in_hse06_ev": 3.16}, {"from_charge": "−1", "to_charge": "−2", "above_valence_edge_in_hse06_ev": 3.77, "below_conduction_edge_in_hse06_ev": 1.64}, {"from_charge": "−2", "to_charge": "−1", "above_valence_edge_in_hse06_ev": 1.17, "below_conduction_edge_in_hse06_ev": 4.23}, {"from_charge": "−3", "to_charge": "−2", "above_valence_edge_in_hse06_ev": 2.74, "below_conduction_edge_in_hse06_ev": 2.66}], "u_by_charge_in_hse06_ev": {"−1": 1.48, "−2": 1.76}, "gained_by_the_glass_itself_in_hse06_ev": 0.04, "gained_by_the_glass_itself_in_r2scan_ev": 0.07, "states_in_hse06": [{"charge": "+1", "unpaired_electrons": 4, "carriers": "some trapped elsewhere in the film", "lowest_of_the_charges_tried_at_fermi_levels": "below 1.05 eV", "formation_energy_in_r2scan_ev": 7.02, "correction_included_in_hse06_ev": -0.05, "bonds_of_the_added_Co": "O at 1.72, O at 1.77, O at 1.78, O at 1.84 Å", "atoms_with_most_spin": [{"atom": "Co110", "spin": 3.28}, {"atom": "O50", "spin": -0.7, "from_the_added_atom_angstrom": 6.4, "bonds": "Hf at 2.21, La at 2.54, La at 2.76, La at 2.89, La at 3.16 Å"}, {"atom": "O98", "spin": 0.56, "from_the_added_atom_angstrom": 1.7, "bonds": "Co at 1.72, La at 2.36, La at 2.58 Å"}, {"atom": "O100", "spin": 0.44, "from_the_added_atom_angstrom": 1.8, "bonds": "Co at 1.77, La at 2.49, La at 2.56, La at 2.87 Å"}], "other_minima": [{"uncorrected_energy_over_this_in_hse06_ev": 0.79, "unpaired_electrons": 4}, {"uncorrected_energy_over_this_in_hse06_ev": 0.87, "unpaired_electrons": 4, "carriers": "on or beside the defect"}, {"uncorrected_energy_over_this_in_hse06_ev": 1.06, "unpaired_electrons": 2, "carriers": "on or beside the defect"}], "unpaired_electrons_tried_in_either_method": [0, 2, 4], "starts": {"HSE06": 5, "r²SCAN": 32}, "largest_force_ev_per_angstrom": 0.006, "relaxed_positions_of_atoms_that_moved_over_0.15_angstrom": {"Hf2": [11.51, 3.8, 7.55], "Hf4": [0.81, 9.3, 11.47], "Hf5": [2.88, 4.11, 6.24], "Hf8": [0.43, 4.28, 3.29], "Hf9": [9.51, 1.15, 6.86], "Hf10": [3.44, 2.24, 3.09], "Hf12": [3.09, 10.09, 9.12], "Hf15": [3.7, 10.66, 0.61], "Hf16": [5.73, 8.13, 9.56], "Hf17": [6.64, 2.6, 7.12], "Hf18": [8.88, 10.96, 1.65], "Hf19": [7.6, 5.94, 0.45], "La20": [6.75, 10.16, 6.88], "La21": [9.35, 9.22, 10.2], "La23": [6.52, 8.72, 3.31], "La25": [6.42, 0.34, 9.95], "La26": [6.12, 4.8, 3.5], "La27": [10.56, 1.62, 10.1], "La28": [0.71, 1.09, 5.4], "La29": [9.71, 6.89, 3.07], "La30": [4.23, 7.1, 0.72], "La31": [7.25, 1.26, 3.67], "La32": [8.37, 4.83, 9.31], "La33": [9.44, 3.04, 1.31], "La34": [5.25, 3.42, 12.0], "La35": [1.88, 6.46, 9.07], "La36": [12.65, 11.76, 1.88], "La37": [2.92, 9.97, 3.76], "La38": [11.03, 5.98, 11.27], "La39": [2.27, 2.19, 9.26], "O40": [7.52, 0.95, 7.87], "O41": [5.53, 5.23, 1.28], "O42": [2.36, 2.21, 6.6], "O43": [8.19, 2.6, 5.81], "O45": [3.8, 3.76, 4.43], "O46": [7.36, 4.45, 11.73], "O47": [9.63, 2.98, 8.19], "O48": [9.36, 9.2, 2.55], "O50": [7.39, 1.79, 12.59], "O51": [6.16, 7.84, 7.45], "O52": [1.67, 9.8, 1.39], "O53": [10.88, 2.52, 5.91], "O54": [3.05, 3.42, 1.34], "O56": [10.31, 12.58, 12.84], "O57": [4.17, 10.18, 7.28], "O58": [7.0, 10.84, 2.46], "O61": [11.19, 5.58, 8.69], "O62": [7.42, 6.74, 2.34], "O63": [3.78, 8.05, 8.89], "O64": [8.83, 6.66, 7.6], "O65": [11.23, 8.27, 11.51], "O66": [4.58, 9.85, 10.63], "O67": [7.93, 8.49, 5.3], "O68": [9.96, -0.02, 8.41], "O69": [0.19, 4.04, 1.32], "O70": [11.67, 10.69, 10.43], "O71": [5.01, 9.49, 4.81], "O72": [1.24, 9.06, 9.39], "O73": [6.01, 6.08, 9.59], "O74": [3.7, 5.63, 7.35], "O75": [4.38, 9.15, 1.87], "O76": [1.41, 4.27, 7.82], "O77": [9.41, 0.6, 2.97], "O78": [3.2, 0.72, 4.53], "O79": [6.44, 3.14, 9.14], "O81": [1.61, 11.12, 7.86], "O82": [6.11, 7.86, 11.53], "O83": [8.67, 6.89, 10.66], "O85": [9.95, 3.87, 10.87], "O86": [9.54, 5.48, 1.26], "O87": [3.16, 0.54, 1.79], "O88": [2.26, 11.06, 10.8], "O89": [-0.03, 6.27, 3.27], "O90": [1.42, 4.95, 5.01], "O92": [2.05, 7.67, 11.5], "O94": [8.63, 10.53, -0.34], "O95": [7.05, 9.6, 9.23], "O96": [4.05, 0.74, 8.52], "O97": [10.73, 3.71, 3.39], "O98": [13.51, 4.52, -1.21], "O99": [5.39, 2.47, 2.63], "O100": [0.99, 2.27, 11.47], "O101": [4.88, 12.09, -0.01], "O102": [10.79, 8.73, 8.21], "O105": [1.3, 2.41, 3.34], "O106": [3.79, 4.04, 9.97], "O107": [12.15, 2.03, 8.42], "O108": [5.82, 1.14, 5.81], "O109": [8.08, 3.41, 3.32], "Co110": [1.6, 3.44, 0.31]}}, {"charge": "0", "unpaired_electrons": 5, "carriers": "on or beside the defect", "formation_energy_in_r2scan_ev": 7.48, "bonds_of_the_added_Co": "O at 1.73, O at 1.77, O at 1.78, O at 1.84 Å", "atoms_with_most_spin": [{"atom": "Co110", "spin": 3.27}, {"atom": "O98", "spin": 0.55, "from_the_added_atom_angstrom": 1.7, "bonds": "Co at 1.73, La at 2.36, La at 2.60 Å"}, {"atom": "O100", "spin": 0.43, "from_the_added_atom_angstrom": 1.8, "bonds": "Co at 1.78, La at 2.51, La at 2.55, La at 2.89 Å"}, {"atom": "O54", "spin": 0.39, "from_the_added_atom_angstrom": 1.8, "bonds": "Co at 1.77, Hf at 2.13, La at 2.87 Å"}], "other_minima": [{"uncorrected_energy_over_this_in_hse06_ev": 0.23, "unpaired_electrons": 3}, {"uncorrected_energy_over_this_in_hse06_ev": 0.29, "unpaired_electrons": 3}, {"uncorrected_energy_over_this_in_hse06_ev": 0.54, "unpaired_electrons": 1}], "unpaired_electrons_tried_in_either_method": [1, 3, 5], "starts": {"HSE06": 4, "r²SCAN": 30}, "largest_force_ev_per_angstrom": 0.02, "relaxed_positions_of_atoms_that_moved_over_0.15_angstrom": {"Hf2": [11.5, 3.82, 7.56], "Hf3": [9.47, 3.9, 4.92], "Hf4": [0.81, 9.31, 11.49], "Hf5": [2.88, 4.1, 6.26], "Hf6": [7.34, 6.68, 6.23], "Hf7": [3.95, 0.89, 6.5], "Hf8": [0.43, 4.27, 3.29], "Hf9": [9.51, 1.15, 6.87], "Hf10": [3.44, 2.24, 3.11], "Hf12": [3.08, 10.08, 9.12], "Hf15": [3.67, 10.67, 0.69], "Hf16": [5.72, 8.14, 9.55], "Hf17": [6.65, 2.61, 7.12], "Hf18": [8.79, 11.04, 1.68], "Hf19": [7.61, 5.97, 0.45], "La20": [6.75, 10.15, 6.86], "La21": [9.34, 9.24, 10.26], "La22": [10.08, 10.08, 4.71], "La23": [6.42, 8.65, 3.36], "La25": [6.39, 0.31, 9.92], "La26": [6.14, 4.79, 3.51], "La27": [10.56, 1.65, 10.1], "La28": [0.69, 1.1, 5.43], "La29": [9.71, 6.95, 3.05], "La30": [4.24, 7.04, 0.72], "La31": [7.28, 1.26, 3.66], "La32": [8.37, 4.84, 9.32], "La33": [9.43, 3.03, 1.29], "La34": [5.43, 3.33, 12.06], "La35": [1.86, 6.46, 9.08], "La36": [12.57, 11.76, 1.93], "La37": [2.83, 9.96, 3.8], "La38": [11.04, 5.98, 11.29], "La39": [2.27, 2.21, 9.28], "O40": [7.52, 0.95, 7.86], "O41": [5.57, 5.2, 1.29], "O42": [2.35, 2.21, 6.63], "O43": [8.2, 2.61, 5.82], "O45": [3.79, 3.75, 4.46], "O46": [7.39, 4.52, 11.66], "O47": [9.63, 2.99, 8.19], "O48": [9.52, 9.24, 2.51], "O50": [7.52, 1.91, 12.7], "O51": [6.13, 7.85, 7.45], "O52": [1.63, 9.82, 1.42], "O53": [10.88, 2.54, 5.92], "O54": [3.05, 3.43, 1.39], "O56": [10.3, 12.56, 12.8], "O57": [4.18, 10.2, 7.31], "O58": [7.14, 10.67, 2.84], "O61": [11.19, 5.6, 8.7], "O62": [7.43, 6.73, 2.36], "O63": [3.75, 8.03, 8.88], "O64": [8.82, 6.65, 7.61], "O65": [11.23, 8.27, 11.52], "O66": [4.64, 9.82, 10.53], "O67": [7.89, 8.48, 5.33], "O68": [9.96, 0.0, 8.44], "O69": [0.2, 4.04, 1.32], "O70": [11.67, 10.7, 10.45], "O71": [4.87, 9.42, 4.84], "O72": [1.23, 9.05, 9.41], "O73": [5.98, 6.09, 9.58], "O74": [3.69, 5.6, 7.38], "O75": [4.34, 9.12, 1.85], "O76": [1.4, 4.28, 7.84], "O77": [9.54, 0.65, 2.99], "O78": [3.18, 0.72, 4.57], "O79": [6.45, 3.12, 9.15], "O81": [1.59, 11.11, 7.87], "O82": [6.1, 7.86, 11.54], "O83": [8.67, 6.93, 10.65], "O85": [9.99, 3.9, 10.84], "O86": [9.56, 5.53, 1.25], "O87": [3.15, 0.54, 1.82], "O88": [2.28, 11.01, 10.84], "O89": [-0.03, 6.26, 3.28], "O90": [1.41, 4.93, 5.04], "O92": [2.05, 7.68, 11.52], "O93": [8.43, 5.63, 4.81], "O94": [8.52, 10.49, -0.28], "O95": [7.09, 9.58, 9.2], "O96": [4.02, 0.75, 8.54], "O97": [10.75, 3.7, 3.4], "O98": [13.54, 4.51, -1.2], "O99": [5.39, 2.46, 2.66], "O100": [1.01, 2.25, 11.51], "O101": [4.94, 12.02, 0.07], "O102": [10.77, 8.74, 8.24], "O103": [5.68, 6.61, 4.94], "O104": [2.24, 7.91, 4.75], "O105": [1.29, 2.4, 3.36], "O106": [3.81, 3.98, 10.01], "O107": [12.15, 2.05, 8.44], "O108": [5.81, 1.14, 5.82], "O109": [8.1, 3.46, 3.33], "Co110": [1.63, 3.43, 0.33]}}, {"charge": "−1", "unpaired_electrons": 4, "carriers": "on or beside the defect", "lowest_of_the_charges_tried_at_fermi_levels": "above 1.05 eV and below 2.50 eV", "formation_energy_in_r2scan_ev": 8.36, "correction_included_in_hse06_ev": 0.19, "bonds_of_the_added_Co": "O at 1.76, O at 1.79, O at 1.95, O at 1.98 Å", "atoms_with_most_spin": [{"atom": "Co110", "spin": 3.07}, {"atom": "O98", "spin": 0.32, "from_the_added_atom_angstrom": 1.8, "bonds": "Co at 1.76, La at 2.30, La at 2.44 Å"}, {"atom": "O100", "spin": 0.29, "from_the_added_atom_angstrom": 1.8, "bonds": "Co at 1.79, La at 2.44, La at 2.51 Å"}, {"atom": "O69", "spin": 0.15, "from_the_added_atom_angstrom": 1.9, "bonds": "Co at 1.95, Hf at 2.00, La at 2.45, La at 2.66 Å"}], "unpaired_electrons_tried_in_either_method": [0, 2, 4], "starts": {"HSE06": 1, "r²SCAN": 41}, "largest_force_ev_per_angstrom": 0.018, "relaxed_positions_of_atoms_that_moved_over_0.15_angstrom": {"Hf2": [11.48, 3.8, 7.59], "Hf4": [0.83, 9.38, 11.51], "Hf5": [2.85, 4.1, 6.32], "Hf7": [3.96, 0.93, 6.51], "Hf8": [0.63, 4.26, 3.09], "Hf9": [9.49, 1.13, 6.83], "Hf10": [3.38, 2.35, 3.18], "Hf12": [3.09, 10.06, 9.1], "Hf13": [5.04, 4.58, 8.69], "Hf15": [3.6, 10.76, 0.78], "Hf16": [5.72, 8.12, 9.53], "Hf17": [6.67, 2.62, 7.11], "Hf18": [8.81, 11.05, 1.67], "Hf19": [7.57, 5.96, 0.43], "La20": [6.73, 10.13, 6.83], "La21": [9.34, 9.22, 10.24], "La22": [10.1, 10.06, 4.69], "La23": [6.43, 8.66, 3.35], "La25": [6.36, 0.25, 9.87], "La26": [6.17, 4.77, 3.5], "La27": [10.44, 1.61, 10.08], "La28": [0.68, 1.1, 5.47], "La29": [9.74, 6.91, 3.02], "La30": [4.22, 7.01, 0.86], "La31": [7.28, 1.28, 3.64], "La32": [8.36, 4.85, 9.29], "La33": [9.53, 3.06, 1.3], "La34": [5.58, 3.26, 12.05], "La35": [1.85, 6.48, 9.09], "La36": [12.56, 11.91, 1.97], "La37": [2.81, 10.01, 3.86], "La38": [11.03, 5.96, 11.26], "La39": [2.25, 2.15, 9.34], "O40": [7.51, 0.93, 7.83], "O41": [5.6, 5.12, 1.26], "O42": [2.33, 2.21, 6.69], "O43": [8.21, 2.6, 5.77], "O45": [3.89, 3.7, 4.6], "O46": [7.45, 4.52, 11.63], "O47": [9.57, 2.97, 8.15], "O48": [9.5, 9.22, 2.49], "O49": [8.49, 11.27, 5.9], "O50": [7.55, 1.93, 12.73], "O51": [6.13, 7.83, 7.43], "O52": [1.6, 9.94, 1.45], "O53": [10.88, 2.51, 5.94], "O54": [2.54, 3.91, 2.01], "O56": [10.3, 12.56, 12.78], "O57": [4.15, 10.21, 7.27], "O58": [7.14, 10.68, 2.83], "O61": [11.15, 5.59, 8.69], "O62": [7.4, 6.73, 2.35], "O64": [8.82, 6.65, 7.57], "O65": [11.28, 8.27, 11.5], "O66": [4.73, 9.81, 10.37], "O67": [7.88, 8.47, 5.31], "O68": [9.93, -0.04, 8.4], "O69": [-0.05, 3.85, 1.26], "O70": [11.68, 10.73, 10.43], "O71": [4.89, 9.42, 4.84], "O72": [1.22, 9.04, 9.42], "O73": [5.98, 6.06, 9.59], "O74": [3.7, 5.58, 7.43], "O75": [4.32, 9.2, 1.86], "O76": [1.37, 4.28, 7.88], "O77": [9.57, 0.64, 2.98], "O78": [3.16, 0.76, 4.61], "O79": [6.47, 3.11, 9.16], "O80": [11.06, 11.15, 6.64], "O81": [1.57, 11.11, 7.91], "O82": [6.01, 7.83, 11.55], "O83": [8.61, 6.97, 10.64], "O85": [9.95, 3.87, 10.77], "O86": [9.52, 5.55, 1.22], "O87": [3.14, 0.65, 1.89], "O88": [2.33, 10.98, 10.85], "O89": [0.05, 6.26, 3.2], "O90": [1.47, 4.92, 5.01], "O92": [2.19, 7.86, 11.57], "O94": [8.53, 10.52, -0.3], "O95": [7.13, 9.53, 9.18], "O96": [4.02, 0.74, 8.55], "O97": [10.84, 3.79, 3.4], "O98": [13.51, 4.82, -1.05], "O99": [5.32, 2.5, 2.62], "O100": [1.29, 2.26, 11.58], "O101": [4.97, 11.98, 0.09], "O102": [10.77, 8.7, 8.23], "O103": [5.68, 6.6, 4.9], "O105": [1.19, 2.29, 3.47], "O106": [3.81, 3.95, 10.07], "O107": [12.11, 2.07, 8.52], "O108": [5.82, 1.17, 5.8], "O109": [8.13, 3.45, 3.29], "Co110": [1.61, 3.53, 0.3]}}, {"charge": "−2", "unpaired_electrons": 3, "carriers": "on or beside the defect", "lowest_of_the_charges_tried_at_fermi_levels": "above 2.50 eV and below 4.26 eV", "formation_energy_in_r2scan_ev": 10.4, "correction_included_in_hse06_ev": 0.56, "bonds_of_the_added_Co": "O at 1.88, O at 1.99, O at 2.00, O at 2.06 Å", "atoms_with_most_spin": [{"atom": "Co110", "spin": 2.68}], "unpaired_electrons_tried_in_either_method": [1, 3], "starts": {"HSE06": 1, "r²SCAN": 27}, "largest_force_ev_per_angstrom": 0.032, "relaxed_positions_of_atoms_that_moved_over_0.15_angstrom": {"Hf2": [11.47, 3.78, 7.64], "Hf4": [0.81, 9.37, 11.55], "Hf5": [2.86, 4.1, 6.35], "Hf7": [3.98, 0.93, 6.58], "Hf8": [0.65, 4.25, 3.09], "Hf9": [9.49, 1.11, 6.83], "Hf10": [3.4, 2.4, 3.28], "Hf12": [3.06, 10.01, 9.12], "Hf13": [5.09, 4.6, 8.68], "Hf15": [3.37, 11.1, 0.77], "Hf17": [6.69, 2.61, 7.13], "Hf18": [8.81, 11.07, 1.67], "Hf19": [7.63, 6.0, 0.43], "La20": [6.74, 10.14, 6.82], "La21": [9.35, 9.17, 10.28], "La22": [10.13, 10.09, 4.66], "La23": [6.43, 8.68, 3.37], "La25": [6.31, 0.21, 9.9], "La26": [6.14, 4.83, 3.44], "La27": [10.33, 1.56, 10.07], "La28": [0.71, 1.07, 5.53], "La30": [4.36, 7.39, 0.67], "La31": [7.27, 1.32, 3.63], "La32": [8.4, 4.87, 9.31], "La33": [9.53, 3.07, 1.33], "La34": [5.56, 3.33, 12.03], "La35": [1.85, 6.42, 9.15], "La36": [12.54, 12.07, 2.02], "La37": [2.8, 10.04, 3.83], "La39": [2.28, 2.23, 9.38], "O40": [7.5, 0.93, 7.86], "O41": [5.6, 5.31, 1.2], "O42": [2.35, 2.2, 6.76], "O43": [8.22, 2.59, 5.77], "O45": [3.98, 3.71, 4.7], "O46": [7.45, 4.54, 11.66], "O47": [9.55, 2.94, 8.15], "O48": [9.52, 9.25, 2.48], "O49": [8.5, 11.28, 5.88], "O50": [7.53, 1.94, 12.74], "O51": [6.14, 7.83, 7.39], "O52": [1.48, 10.05, 1.46], "O53": [10.9, 2.49, 5.98], "O54": [2.6, 3.92, 2.15], "O55": [4.63, 3.03, 7.28], "O56": [10.29, 12.57, 12.77], "O57": [4.2, 10.2, 7.32], "O58": [7.17, 10.69, 2.87], "O61": [11.09, 5.56, 8.7], "O62": [7.47, 6.79, 2.34], "O64": [8.81, 6.66, 7.56], "O65": [11.28, 8.21, 11.52], "O66": [4.72, 9.7, 10.39], "O67": [7.88, 8.47, 5.28], "O68": [9.92, -0.07, 8.38], "O69": [-0.01, 3.64, 1.31], "O70": [11.62, 10.67, 10.43], "O71": [4.88, 9.42, 4.84], "O72": [1.2, 8.98, 9.44], "O73": [6.03, 6.07, 9.6], "O74": [3.72, 5.57, 7.43], "O75": [4.21, 9.44, 1.8], "O76": [1.36, 4.27, 7.88], "O77": [9.58, 0.69, 2.97], "O78": [3.16, 0.74, 4.71], "O79": [6.51, 3.14, 9.18], "O80": [11.06, 11.12, 6.64], "O81": [1.56, 11.04, 7.91], "O82": [6.27, 7.97, 11.47], "O83": [8.71, 6.91, 10.62], "O85": [9.95, 3.84, 10.78], "O86": [9.57, 5.54, 1.24], "O87": [3.11, 0.72, 2.11], "O88": [2.31, 10.88, 10.84], "O89": [0.08, 6.25, 3.21], "O90": [1.52, 4.93, 5.03], "O92": [2.15, 7.83, 11.64], "O94": [8.53, 10.55, -0.31], "O95": [7.15, 9.55, 9.13], "O96": [4.0, 0.69, 8.61], "O97": [10.84, 3.81, 3.43], "O98": [13.47, 4.62, -1.2], "O99": [5.32, 2.57, 2.61], "O100": [1.77, 1.95, 11.68], "O101": [4.93, 12.07, 0.07], "O102": [10.75, 8.66, 8.25], "O103": [5.68, 6.62, 4.89], "O104": [2.23, 7.95, 4.76], "O105": [1.22, 2.35, 3.62], "O106": [3.87, 4.01, 10.09], "O107": [12.1, 2.11, 8.65], "O108": [5.83, 1.17, 5.82], "O109": [8.11, 3.48, 3.29], "Co110": [1.81, 3.44, 0.38]}}, {"charge": "−3", "unpaired_electrons": 2, "carriers": "on or beside the defect", "lowest_of_the_charges_tried_at_fermi_levels": "above 4.26 eV", "formation_energy_in_r2scan_ev": 13.58, "correction_included_in_hse06_ev": 0.96, "bonds_of_the_added_Co": "O at 1.86, O at 1.88, O at 2.21 Å", "atoms_with_most_spin": [{"atom": "Co110", "spin": 1.96}], "other_minima": [{"uncorrected_energy_over_this_in_hse06_ev": 0.3, "unpaired_electrons": 2}], "unpaired_electrons_tried_in_either_method": [0, 2, 4], "starts": {"HSE06": 2, "r²SCAN": 25}, "largest_force_ev_per_angstrom": 0.044, "relaxed_positions_of_atoms_that_moved_over_0.15_angstrom": {"Hf1": [11.91, 10.35, 8.42], "Hf2": [11.47, 3.8, 7.63], "Hf4": [0.82, 9.23, 11.57], "Hf5": [2.87, 4.09, 6.36], "Hf7": [3.86, 0.93, 6.67], "Hf8": [0.69, 4.25, 3.09], "Hf9": [9.5, 1.12, 6.85], "Hf10": [3.42, 2.36, 3.31], "Hf12": [3.12, 9.99, 9.12], "Hf13": [5.14, 4.64, 8.69], "Hf15": [3.45, 10.95, 0.76], "Hf16": [5.96, 8.14, 9.5], "Hf17": [6.66, 2.61, 7.14], "Hf18": [8.87, 11.09, 1.71], "Hf19": [7.53, 6.04, 0.43], "La20": [6.71, 10.16, 6.88], "La21": [9.44, 9.17, 10.3], "La22": [10.09, 10.05, 4.7], "La23": [6.36, 8.68, 3.31], "La25": [6.53, 0.3, 9.96], "La26": [6.12, 4.83, 3.45], "La27": [10.42, 1.59, 10.11], "La28": [0.68, 1.06, 5.46], "La30": [4.08, 7.27, 0.64], "La31": [7.28, 1.29, 3.67], "La33": [9.54, 3.12, 1.33], "La34": [5.56, 3.3, 12.05], "La35": [1.86, 6.41, 9.16], "La36": [12.69, 12.01, 1.9], "La37": [2.81, 10.01, 3.87], "La38": [11.36, 5.78, 11.3], "La39": [2.23, 2.54, 9.54], "O40": [7.55, 0.95, 7.88], "O41": [5.54, 5.32, 1.24], "O42": [2.26, 2.24, 6.73], "O43": [8.2, 2.59, 5.79], "O45": [4.04, 3.65, 4.76], "O46": [7.42, 4.56, 11.71], "O47": [9.58, 2.96, 8.19], "O48": [9.58, 9.27, 2.5], "O49": [8.47, 11.28, 5.93], "O50": [7.58, 1.93, 12.69], "O51": [6.15, 7.83, 7.4], "O52": [1.52, 9.85, 1.51], "O53": [10.89, 2.5, 5.99], "O54": [2.7, 4.03, 2.33], "O55": [4.58, 3.0, 7.38], "O56": [10.36, 12.6, 12.83], "O57": [4.11, 10.2, 7.27], "O58": [7.19, 10.69, 2.86], "O61": [11.13, 5.59, 8.72], "O62": [7.48, 6.79, 2.34], "O63": [3.83, 7.94, 9.01], "O64": [8.83, 6.63, 7.55], "O66": [5.1, 9.98, 9.81], "O67": [7.89, 8.49, 5.29], "O68": [10.02, -0.01, 8.44], "O69": [0.0, 3.7, 1.32], "O71": [4.93, 9.41, 4.9], "O72": [1.23, 8.99, 9.44], "O73": [6.13, 6.06, 9.61], "O74": [3.73, 5.58, 7.47], "O75": [4.25, 9.23, 1.97], "O76": [1.35, 4.35, 7.84], "O77": [9.54, 0.69, 3.03], "O78": [3.15, 0.76, 4.74], "O79": [6.55, 3.13, 9.19], "O80": [11.04, 11.13, 6.64], "O81": [1.55, 10.95, 7.79], "O82": [6.01, 8.0, 11.55], "O83": [8.48, 7.05, 10.62], "O85": [9.98, 3.88, 10.81], "O86": [9.56, 5.57, 1.16], "O87": [3.18, 0.66, 2.09], "O88": [2.88, 9.9, 11.2], "O89": [0.1, 6.24, 3.22], "O90": [1.53, 4.92, 5.04], "O92": [1.79, 7.39, 11.6], "O94": [8.65, 10.55, -0.27], "O95": [7.45, 9.45, 9.08], "O96": [3.63, 0.7, 8.7], "O97": [10.84, 3.82, 3.45], "O98": [13.56, 4.23, -1.4], "O99": [5.34, 2.54, 2.63], "O100": [1.83, 1.28, 11.43], "O101": [5.02, 11.95, 0.11], "O102": [10.79, 8.68, 8.23], "O103": [5.68, 6.61, 4.9], "O104": [2.26, 7.91, 4.78], "O105": [1.24, 2.31, 3.53], "O106": [4.02, 4.1, 10.19], "O107": [12.13, 2.17, 8.66], "O108": [5.76, 1.15, 5.94], "O109": [8.11, 3.47, 3.31], "Co110": [2.06, 4.02, 0.56]}}]}